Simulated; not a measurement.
{"formula": "Ti2MoCo", "space_group": "Fm-3m", "property": "orbital make-up of the electronic states", "method": {"name": "r²SCAN, with Löwdin's projections of the states", "program": "our DFT code", "known_error": "In our tests on 61 crystals, our DFT code and VASP agreed within 0.05 eV on a centre and 1 point on a share nine times in ten, but another choice of orbitals often changes a share by 10 to 60% of itself, and typically moves a centre by 0.1 eV, or by 0.3 for an early metal's d and 0.7 for a metal's p."}, "notes": ["Our DFT code projects the states on free atoms' orbitals, made orthogonal by Löwdin's method, and our own script averages over energy, so counts and shares are approximate.", "A shell's centre is the mean energy of the middle 80% of its filled states, over all its element's atoms, and its marks are the means around their 10% and 90% points. Its count includes its share of the bonds, so a formally empty shell has one too.", "Energies are from the Fermi level, and states are counted down to −12 eV, or −17 for Ti 3d and Mo 4d. A shell may have gaps between its marks, so its centre is a mean and needn't be a level. Weight in a distant band can pull a mark far out, and the centre too.", "Densities of states are of both spins, and are converged to about 5%, except beside narrow peaks and in dips. Those at the Fermi level are averaged over about 0.1 eV, so beside a steep edge they take in its tail.", "The rest of the states lies in shells that aren't named, such as most elements' outer s, or in no orbital, as between the atoms. Most metals' empty p shells aren't projected on, so their neighbours' counts and shares take in part of that weight.", "The remaining notes are on the crystal's structure and ground state.", "r²SCAN puts the magnetic metals Cr, Fe and Co too low in energy beside many of their compounds, so one that has been made can seem unstable, most of all where that element is among its competing phases."], "caution": "The crystal's structure or ground state is in some doubt; see the notes after the results.", "structure": {"cell": {"a": 6.098}, "sites": [["Ti", "8c", 0.25, 0.25, 0.25], ["Mo", "4a", 0, 0, 0], ["Co", "4b", 0.5, 0.5, 0.5]], "relaxed_in": "r²SCAN", "starting_structure": "a calculated one from the Open Quantum Materials Database"}, "values": {"filled_shells": {"Ti 3d": {"electrons_per_atom": 2.9, "centre_eV": -1.69, "lower_mark_eV": -3.3, "upper_mark_eV": -0.4}, "Mo 4d": {"electrons_per_atom": 5.7, "centre_eV": -1.64, "lower_mark_eV": -3.4, "upper_mark_eV": -0.4}, "Co 3d": {"electrons_per_atom": 7.9, "centre_eV": -1.75, "lower_mark_eV": -2.9, "upper_mark_eV": -0.6}}, "states_at_the_fermi_level_per_eV_per_atom": 0.91, "mean_states_per_eV_per_atom_in_ranges_from_the_fermi_level": {"−1.5 to 0 eV": 1.54, "−0.3 to 0 eV": 1.02, "0 to 0.3 eV": 0.53, "0 to 1.5 eV": 0.73}, "shares_at_the_fermi_level_percent": {"Ti 3d": 29, "Co 3d": 28, "Mo 4d": 27, "the rest": 15}, "states_at_the_fermi_level_per_eV_per_atom_of_its_element": {"Ti 3d": 0.53, "Mo 4d": 0.99, "Co 3d": 1.02}}, "ground_state": {"method": "r²SCAN", "program": "our DFT code", "energy_above_hull_meV_per_atom": 66, "magnetic_order": "ferromagnetic", "kind_of_order_is_decided_in_this_method": false}, "notes_on_the_results": {"notes": ["Within 1.5 eV of the Fermi level the density of states, per eV and atom and averaged over about 0.1 eV, is highest (2.01) at −0.80 eV. Within 1.5 eV of the Fermi level it is lowest (0.24) at +0.35 eV.", "The remaining notes are on the crystal's structure and ground state.", "The magnetic order is undecided, since the lowest states are too close to rank with confidence. DFT often gives a metal weak moments that the real one lacks, so this one's may not be real."]}, "run_times": {"this_property": ["Our DFT code, r²SCAN single point with density of states, 2 runs (4 atoms, 19×19×19 k-mesh for the density of states, spin-polarised): 34 s (10×10×10 k-mesh) and 68 s (15×15×15 k-mesh) on 4 vCPUs (AMD EPYC)."]}}